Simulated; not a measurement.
{"formula": "MgIrSi", "space_group": "Pnma", "property": "plasma frequency and Fermi velocity", "method": {"name": "r²SCAN", "program": "The DFT code and BoltzTraP2 26.3.1", "known_error": "In our tests on 28 metals, its plasma frequencies missed the measured ones by 13% in the median and were mostly too high, most of all in the magnets Fe and FeSn, at 1.7 and 2.6 times the measured."}, "notes": ["BoltzTraP2 interpolated the bands from 1260 irreducible k-points. The sums over the Fermi surface are at 300 K, without spin–orbit coupling. The plasma frequency is Drude's, unscreened. All electrons are taken to have one mean free path λ, which isn't calculated. Correlations that make electrons heavier are left out."], "values": {"plasma_frequency_eV": 4.19, "rms_fermi_velocity_1e5_m_per_s": 5.43, "resistivity_times_mean_free_path_1e-16_ohm_m2": 16.2, "lowest_plasma_frequency_eV": 3.42, "highest_plasma_frequency_eV": 5.36, "resistivity_times_mean_free_path_along_best_axis_1e-16_ohm_m2": 10.5, "resistivity_times_mean_free_path_along_worst_axis_1e-16_ohm_m2": 23.8}, "structure": {"cell": {"a": 6.585, "b": 4.016, "c": 6.973}, "sites": [["Mg", "4c", 0.0116, 0.25, 0.1696], ["Ir", "4c", 0.1582, 0.25, 0.5488], ["Si", "4c", 0.297, 0.25, 0.8683]], "relaxed_in": "r²SCAN", "starting_structure": "a calculated one from the Open Quantum Materials Database"}, "ground_state": {"method": "r²SCAN", "program": "dft", "energy_above_hull_meV_per_atom": 0, "magnetic_order": "none"}, "notes_on_the_results": {"notes": ["The plasma frequency is 5.36 eV along b, 3.50 along c and 3.42 along a, with a root mean square of 4.19. On their own k-mesh, these sums have 0.35 states per eV and atom at the Fermi level.", "The resistivity times λ is 10.5 × 10⁻¹⁶ Ω m² along b, 20.9 along a and 23.8 along c, with a harmonic mean of 16.2."]}, "run_times": {"this_property": ["r²SCAN single point with band energies, 7 runs (12 atoms, 224 k-points): from 9 s (bands at 81 k-points) to 28 s (bands at 1,260 k-points) on 16 vCPUs (AMD EPYC), summing to 1.7 min.", "BoltzTraP2, band interpolation and Boltzmann transport, 4 runs (12 atoms, 5 bands): from 4 s (81 irreducible k-points) to 12 s (1,260 irreducible k-points) on 4 vCPUs (Intel Xeon), summing to 26 s.", "Together these used 28 vCPU-minutes."]}}